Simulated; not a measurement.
{"formula": "SrHI3O9", "space_group": "P2_1/c", "property": "relaxed structure and ground state", "method": {"name": "LDA", "program": "dft", "in_general": "The crystal is relaxed with density functional theory in a plane-wave PAW code, using LDA, the local density approximation, with spin. DFT starts from a learned potential's guess (PET-MAD or PET-OMat) where that lies near the starting structure, and from the starting structure too where the guess goes far. A few collinear magnetic orders are tried wherever a moment survives, and the relaxation keeps the starting symmetry unless such an order lowers it. All this is at 0 K, for perfectly ordered crystals, without zero-point energy, spin–orbit coupling, a Hubbard U or long-range dispersion forces.", "caveats": ["Its PAW files were made for PBE, and in tests two programs' LDA formation energies typically differed by 0.01 eV per atom, and by 0.02 in oxides."]}, "structure": {"cell": {"a": 6.821, "b": 15.524, "c": 7.149, "beta": 93.26}, "sites": [["Sr", "4e", 0.2422, 0.0412, 0.3845], ["H", "4e", 0.0345, 0.6303, 0.8024], ["I", "4e", 0.1423, 0.2298, 0.0333], ["I", "4e", 0.2658, 0.5268, 0.3926], ["I", "4e", 0.3833, 0.6854, 0.8475], ["O", "4e", 0.1151, 0.5161, 0.1776], ["O", "4e", 0.137, 0.1858, 0.2771], ["O", "4e", 0.1544, 0.1601, 0.6301], ["O", "4e", 0.1662, 0.0596, 0.029], ["O", "4e", 0.169, 0.6113, 0.7499], ["O", "4e", 0.2132, 0.7421, 0.457], ["O", "4e", 0.4137, 0.2202, 0.0197], ["O", "4e", 0.4393, 0.6116, 0.0381], ["O", "4e", 0.4862, 0.0273, 0.8134]], "relaxed_in": "LDA", "starting_structure": "a calculated one from the Open Quantum Materials Database", "before_relaxation": {"space_group": "P2_1/c", "cell": {"a": 6.987, "b": 15.782, "c": 7.273, "beta": 93.35}, "sites": [["Sr", "4e", 0.2431, 0.0421, 0.3818], ["H", "4e", 0.044, 0.6308, 0.8079], ["I", "4e", 0.1469, 0.2299, 0.0326], ["I", "4e", 0.2676, 0.5269, 0.3857], ["I", "4e", 0.3812, 0.6879, 0.8569], ["O", "4e", 0.1152, 0.5178, 0.1747], ["O", "4e", 0.1366, 0.1853, 0.27], ["O", "4e", 0.1562, 0.1611, 0.6247], ["O", "4e", 0.1704, 0.0576, 0.0233], ["O", "4e", 0.1725, 0.6124, 0.7589], ["O", "4e", 0.215, 0.7399, 0.4627], ["O", "4e", 0.4126, 0.218, 0.0163], ["O", "4e", 0.4408, 0.6156, 0.046], ["O", "4e", 0.4823, 0.0265, 0.8063]]}}, "values": {"volume_Å3_per_atom": 13.5, "density_g_per_cm3": 5.39, "formation_energy_eV_per_atom": -1.167, "band_gap_eV": 2.96, "least_direct_gap_eV": 2.98, "magnetic_order": "none"}, "notes_on_the_results": {"notes": ["Relaxed SrHI₂O₆(IO₃): space group P2_1/c, 56 atoms in the primitive cell, 13.50 Å³ per atom, 5.39 g/cm³", "Neighbours: Sr has 9 O at 2.47 to 2.91 Å [1 more O at 3.41 Å]. H has 1 O at 1.05 Å, and faces 1 O at 1.48 Å (O–H···O 177°). I1 has 5 O (3 at 1.84 to 1.87 and 2 at 2.25 to 2.44 Å) [IO₃ trigonal pyramid]. I2 has 3 O (2 at 1.81 and 1 at 1.84 Å) [IO₃ trigonal pyramid]. I3 has 4 O (3 at 1.80 to 1.96 and 1 at 2.20 Å). O1 has 1 I at 1.81 Å and 2 Sr at 2.48 Å. O2 has 2 I at 1.87 and 2.25 Å and 1 Sr at 2.47 Å. O3 has 1 H at 1.48 Å on another atom, 1 I at 1.84 Å and 1 Sr at 2.64 Å. O4 and O9 have 1 I at 1.81 to 1.84 Å and 1 Sr at 2.58 to 2.62 Å. O5 has 1 H at 1.05 Å, 1 I at 1.96 Å and 1 Sr at 2.59 Å. O6 and O7 have 2 I (1 at 1.82 to 1.87 and 1 at 2.20 to 2.44 Å) (122 to 136° apart). O8 has 1 I at 1.80 Å and 2 Sr at 2.47 and 2.91 Å. The shortest Sr–Sr distance is 3.99 Å.", "Formation energy: −1.167 eV per atom, from fcc Sr (space group Fm-3m), H₂ molecules, solid I₂ (space group Cmce) and O₂ molecules.", "Magnetism: no moments survive from a start with parallel spins.", "Band gap (LDA): 2.96 eV, indirect, from a point near k = (0.22, 0, 0.11) to the zone-boundary point k = (0.5, 0, 0). At their nearest, the two edges' k-points lie 0.27 Å⁻¹ apart. The least direct gap is 2.98 eV, at the zone-boundary point k = (0.5, 0, 0). Here k is in the reciprocal axes of the conventional cell."]}, "run_times": {"this_calculation": ["The learned potential PET-MAD, first guess at the structure, which DFT may not use (56 atoms): 27 s on 4 vCPUs (AMD EPYC).", "LDA single point, 2 runs (56 atoms): 20 s (56 k-points) and 61 s (16 k-points, spin-polarised) on 16 vCPUs (AMD EPYC).", "LDA relaxation (56 atoms, 16 k-points, 9 steps): 59 s on 16 vCPUs (AMD EPYC).", "LDA single point with band energies, 2 runs (56 atoms, 16 k-points): 26 s (bands at 47 k-points) and 68 s (bands at 30 k-points) on 16 vCPUs (AMD EPYC).", "Together these used 64 vCPU-minutes."]}}